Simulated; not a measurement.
{"formula": "EuLuCuS3", "space_group": "Cmcm", "property": "orbital make-up of the electronic states", "method": {"name": "r²SCAN, with Löwdin's projections of the states", "program": "our DFT code", "known_error": "In our tests on 61 crystals, our DFT code and VASP agreed within 0.05 eV on a centre and 1 point on a share nine times in ten, but another choice of orbitals often changes a share by 10 to 60% of itself, and typically moves a centre by 0.1 eV, or by 0.3 for an early metal's d and 0.7 for a metal's p."}, "notes": ["Our DFT code projects the states on free atoms' orbitals, made orthogonal by Löwdin's method, and our own script averages over energy, so counts and shares are approximate.", "A shell's centre is the mean energy of the middle 80% of its filled states, over all its element's atoms, and its marks are the means around their 10% and 90% points. Its count includes its share of the bonds, so a formally empty shell has one too.", "The shares of the highest filled and the lowest empty state are means over any states that are degenerate with them. Those within 0.3 eV can differ, since a flatter band nearby can outweigh that state.", "The rest of the states lies in shells that aren't named, such as most elements' outer s, or in no orbital, as between the atoms. Most metals' empty p shells aren't projected on, so their neighbours' counts and shares take in part of that weight.", "The d shells of Eu and Lu are wide enough to take in part of the neighbours' states, so their weight in the filled states can be too high.", "r²SCAN puts Lu's filled 4f levels too high, so their centre is too shallow.", "These states are calculated without spin–orbit coupling, which would split Eu 4f and Lu 4f.", "The remaining notes are on the crystal's structure and ground state.", "r²SCAN can make the volume of a compound of divalent Eu 5% too small.", "r²SCAN puts europium's filled 4f states too high, so the real gap may be much wider than r²SCAN's.", "r²SCAN can choose the wrong magnetic order, or give one to a crystal that really has none."], "caution": "The crystal's structure or ground state is in some doubt; see the notes after the results.", "structure": {"cell": {"a": 3.863, "b": 12.779, "c": 9.981}, "sites": [["Eu", "4c", 0, 0.2504, 0.25], ["Lu", "4a", 0, 0, 0], ["Cu", "4c", 0, 0.5269, 0.25], ["S", "4c", 0, 0.9225, 0.25], ["S", "8f", 0, 0.3631, 0.5664]], "relaxed_in": "r²SCAN", "starting_structure": "a calculated one from the Materials Project"}, "values": {"filled_shells": {"Eu 5d": {"electrons_per_atom": 1.4, "centre_eV": null, "lower_mark_eV": null, "upper_mark_eV": -2.3}, "Eu 4f": {"electrons_per_atom": 6.9, "centre_eV": -0.09, "lower_mark_eV": -0.2, "upper_mark_eV": 0.0}, "Lu 5d": {"electrons_per_atom": 2.0, "centre_eV": null, "lower_mark_eV": null, "upper_mark_eV": -2.4}, "Lu 4f": {"electrons_per_atom": 14.0, "centre_eV": -5.79, "lower_mark_eV": -5.9, "upper_mark_eV": -5.7}, "Cu 3d": {"electrons_per_atom": 9.7, "centre_eV": -3.34, "lower_mark_eV": -5.0, "upper_mark_eV": -2.0}, "S 3p": {"electrons_per_atom": 4.7, "centre_eV": -4.44, "lower_mark_eV": -6.2, "upper_mark_eV": -2.2}}, "shares_within_0.3_eV_of_the_valence_band_top_percent": {"Eu 4f": 98, "S 3p": 1, "Lu 5d": 1, "Eu 5d": 1}, "shares_within_0.3_eV_of_the_conduction_band_bottom_percent": {"Lu 5d": 36, "Eu 5d": 29, "Eu 4f": 16, "S 3p": 8, "Cu 3d": 5, "the rest": 6}, "shares_of_the_highest_filled_state_percent": {"Eu 4f": 95, "S 3p": 3, "Cu 3d": 1}, "shares_of_the_lowest_empty_state_percent": {"Lu 5d": 49, "Eu 5d": 30, "Cu 3d": 7, "S 3p": 5, "the rest": 8}, "other_spins_edge_below_the_valence_band_top_eV": 1.31, "other_spins_edge_above_the_conduction_band_bottom_eV": 0.01, "top_and_bottom_have_opposite_spins": true}, "ground_state": {"method": "r²SCAN", "program": "our DFT code", "energy_above_hull_meV_per_atom": 0, "magnetic_order": "ferromagnetic", "kind_of_order_is_decided_in_this_method": false}, "notes_on_the_results": {"notes": ["Part of Eu 5d lies far down, among the s bands, which pull its lower mark down to −14.1 eV, and can pull its centre too, which comes out at −5.98 eV, so neither is given as a value.", "Part of Lu 5d lies far down, among the s bands, which pull its lower mark down to −14.0 eV, and can pull its centre too, which comes out at −5.64 eV, so neither is given as a value.", "Energies are from the valence-band top, and states are counted down to −12 eV, or −17 for Eu 5d, Lu 5d and S 3p. A shell may have gaps between its marks, so its centre is a mean and needn't be a level. Weight in a distant band can pull a mark far out, and the centre too.", "The remaining notes are on the crystal's structure and ground state.", "The magnetic order is undecided, since the lowest states are too close to rank with confidence."]}, "run_times": {"this_property": ["Our DFT code, r²SCAN single point with density of states (12 atoms, 192 k-points, 1,350-point k-mesh for the density of states, spin-polarised): 64 s on 16 vCPUs (AMD EPYC)."]}}